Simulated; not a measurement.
{"formula": "KDyS2", "space_group": "R-3m", "property": "refractive index and optical absorption", "method": {"name": "r²SCAN+rVV10 by independent particles, moved to HSE06's gap, without excitons, local fields, phonons or spin–orbit coupling", "program": "our DFT code"}, "notes": ["The 4f electrons of Dy are held in the core, so every transition from or to them is missing, and the real crystal can absorb light below these onsets.", "The onsets share the error of HSE06's gap. In our tests on six semiconductors with 4f electrons in the core, HSE06's gap was narrower than the measured one, mostly an edge of absorption, by 0.35 eV on average and by up to 0.6.", "Coordinates of k are in the reciprocal axes of the conventional cell.", "The remaining notes are on the crystal's structure and ground state.", "Dy is calculated as trivalent, with its 4f electrons held in the core, so their moment and levels are left out. Its PAW file is pslibrary's, regenerated with an added f projector that was set by agreement with VASP.", "The gap in r²SCAN+rVV10 is usually too narrow, but the 4f levels that are left out, above all Pr's and Tb's, can really lie inside a wide gap, and make the real one narrower still."], "caution": "The crystal's structure or ground state is in some doubt; see the notes after the results.", "values": {"refractive_index_at_long_wavelengths": 2.15, "electronic_permittivity": 4.63, "refractive_index_at_589_nm": 2.25, "refractive_index_at_589_nm_by_polarisation": {"across c": 2.29, "along c": 2.16}, "birefringence_at_long_wavelengths": 0.101, "birefringence_at_589_nm": 0.127, "abbe_number": 16, "onset_of_direct_absorption_at_1_per_μm_eV": 3.97, "onset_above_band_gap_eV": 0.76, "onset_of_direct_absorption_at_10_per_μm_eV": 4.05, "direct_absorption_at_589_nm_per_μm": 0, "efficiency_of_an_ideal_solar_cell_0.5_μm_thick_by_direct_absorption_percent": 0.0}, "structure": {"cell": {"a": 4.016, "c": 21.791}, "sites": [["K", "3a", 0, 0, 0], ["Dy", "3b", 0, 0, 0.5], ["S", "6c", 0, 0, 0.2347]], "relaxed_in": "r²SCAN+rVV10", "starting_structure": "a measured one from the Crystallography Open Database"}, "ground_state": {"method": "r²SCAN+rVV10", "program": "our DFT code", "energy_above_hull_meV_per_atom": 0, "magnetic_order_without_4f_moments": "none"}, "notes_on_the_results": {"notes": ["Every transition is moved up by 0.66 eV, which makes the least direct gap 3.97 eV, as in HSE06. The band gap in HSE06 is 3.21 eV, and without phonons nothing is absorbed between the two.", "The transition across r²SCAN+rVV10's least direct gap, at the zone-boundary point k = (0, 0.5, 1), is allowed: its Kane energy 2|p|²/m is 2.29 eV, as a mean over polarisations (3.4 across c and 0.00 along c). Another strong transition lies only 0.06 eV higher, and isn't counted.", "The polarisations' onsets lie close together: their spread, from where one reaches 1 per μm to where all do, is 0.03 eV.", "Up to 11 eV, the mean ε₂, smoothed, has peaks of 7.3 at 4.7 eV, 7.8 at 7.3 eV and 7.5 at 8.4 eV.", "The remaining notes are on the crystal's structure and ground state.", "Learned potentials relaxed some other structures of this formula and put them higher, and DFT didn't calculate them, so one may still be lower."], "on_the_method": {"known_error": "We have no test with 4f electrons held in the core, and in our tests on 54 other crystals with direct gaps over 1.2 eV, it missed the refractive index measured below the gap by 3% on average."}}, "run_times": {"this_property": ["Our DFT code, HSE06 single point with band energies (4 atoms, 108 k-points, bands at 2 k-points): 43 s on 16 vCPUs (Intel Xeon).", "Our DFT code, r²SCAN+rVV10 single point with independent-particle optics, 2 runs (4 atoms, 196 k-points): 9 s (1 k-point for the optics, 14 empty bands) and 34 s (25 empty bands) on 4 vCPUs (AMD EPYC).", "Together these used 14 vCPU-minutes."]}}